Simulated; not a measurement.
{"series": "Ir in conducting borides, oxides and phosphides, on a metal's site", "what_changes": "the host", "about": "These values are gathered from the members' own records, and the series may have further members that aren't given here. A pair of members is compared in the methods that have both. The methods disagree on it if two put it in opposite orders, each by more than any stated margin, and it's otherwise too close to tell if one is within that margin. Signs are counted likewise. A percentage is null where the mean size is within the margin. Agreement between methods doesn't show that they're right.", "quantities": [{"quantity": "the solution energy from the guest's element, with the replaced atom going to its own pure element, in eV", "methods_and_checks": [{"for": ["TiB₂ (Ti site)", "ZrB₂ (Zr site)", "NbB₂ (Nb site)", "MoP (Mo site)", "HfB₂ (Hf site)"], "about": "Calculated in the DFT code at 0 K, at r²SCAN's structures, which began from a learned potential's search. The other methods are single points. These solution energies haven't been checked against measurements."}, {"for": ["RuO₂ (Ru site)"], "about": "The other methods are single points. These solution energies haven't been checked against measurements."}], "members": [{"member": "TiB₂ (Ti site)", "note": "Its own record lists a doubt.", "r²SCAN": 5.31, "PBEsol": 5.12, "RPBE": 4.9, "optB86b-vdW": 5.11}, {"member": "ZrB₂ (Zr site)", "note": "Its own record lists a doubt.", "r²SCAN": 5.46, "PBEsol": 5.49, "RPBE": 5.14, "optB86b-vdW": 5.42}, {"member": "NbB₂ (Nb site)", "note": "Its own record lists a doubt.", "r²SCAN": 3.51, "PBEsol": 3.66, "RPBE": 3.36, "optB86b-vdW": 3.5}, {"member": "MoP (Mo site)", "r²SCAN": 1.68, "PBEsol": 1.79, "RPBE": 1.65, "optB86b-vdW": 1.75}, {"member": "RuO₂ (Ru site)"}, {"member": "HfB₂ (Hf site)", "note": "Its own record lists a doubt.", "r²SCAN": 5.61, "PBEsol": 5.63, "RPBE": 5.19, "optB86b-vdW": 5.51}]}, {"quantity": "the migration barrier of the guest and a vacancy as a pair, along the easiest direction, in eV", "methods_and_checks": [{"for": ["TiB₂ (Ti site)", "ZrB₂ (Zr site)", "NbB₂ (Nb site)", "MoP (Mo site)", "HfB₂ (Hf site)"], "about": "Calculated in the DFT code at 0 K, at r²SCAN's structures, which began from a learned potential's search. The other methods are single points. In compounds, activation energies were on average 51% off the measured ones, and 9 of 10 were too high. That misses our mark for the values."}, {"for": ["RuO₂ (Ru site)"], "about": "The other methods are single points. In compounds, activation energies were on average 51% off the measured ones, and 9 of 10 were too high. That misses our mark for the values."}], "members": [{"member": "TiB₂ (Ti site)", "note": "Its own record lists a doubt.", "r²SCAN": 5.55, "PBEsol": 5.75, "RPBE": 5.33, "optB86b-vdW": 5.54}, {"member": "ZrB₂ (Zr site)", "note": "Its own record lists a doubt.", "r²SCAN": 4.65, "PBEsol": 5.02, "RPBE": 4.64, "optB86b-vdW": 4.8}, {"member": "NbB₂ (Nb site)", "note": "A host atom's hop limits the path, and atoms can take wrong sites well under its top. Cycles with two host atoms on wrong sites weren't tried, so the barrier is an upper bound. Its own record lists a doubt.", "r²SCAN": 4.49, "PBEsol": 4.83, "RPBE": 4.41, "optB86b-vdW": 4.51}, {"member": "MoP (Mo site)", "r²SCAN": 3.95, "PBEsol": 4.05, "RPBE": 3.74, "optB86b-vdW": 3.87}, {"member": "RuO₂ (Ru site)"}, {"member": "HfB₂ (Hf site)", "note": "Its own record lists a doubt.", "r²SCAN": 4.99, "PBEsol": 5.3, "RPBE": 4.81, "optB86b-vdW": 5.04}]}, {"quantity": "the activation energy at a fixed concentration of vacancies, in eV", "methods_and_checks": [{"for": ["TiB₂ (Ti site)", "ZrB₂ (Zr site)", "NbB₂ (Nb site)", "MoP (Mo site)", "HfB₂ (Hf site)"], "about": "Calculated in the DFT code at 0 K, at r²SCAN's structures, which began from a learned potential's search. The other methods are single points. In compounds, activation energies were on average 51% off the measured ones, and 9 of 10 were too high. That misses our mark for the values."}, {"for": ["RuO₂ (Ru site)"], "about": "The other methods are single points. In compounds, activation energies were on average 51% off the measured ones, and 9 of 10 were too high. That misses our mark for the values."}], "members": [{"member": "TiB₂ (Ti site)", "note": "Its own record lists a doubt.", "r²SCAN": 4.68, "PBEsol": 4.85, "RPBE": 4.48, "optB86b-vdW": 4.67}, {"member": "ZrB₂ (Zr site)", "note": "Its own record lists a doubt.", "r²SCAN": 4.08, "PBEsol": 4.26, "RPBE": 3.99, "optB86b-vdW": 4.07}, {"member": "NbB₂ (Nb site)", "note": "A host atom's hop limits the path, and atoms can take wrong sites well under its top. Cycles with two host atoms on wrong sites weren't tried, so the barrier is an upper bound. Its own record lists a doubt.", "r²SCAN": 4.29, "PBEsol": 4.63, "RPBE": 4.21, "optB86b-vdW": 4.32}, {"member": "MoP (Mo site)", "r²SCAN": 3.63, "PBEsol": 3.74, "RPBE": 3.43, "optB86b-vdW": 3.57}, {"member": "RuO₂ (Ru site)"}, {"member": "HfB₂ (Hf site)", "note": "Its own record lists a doubt.", "r²SCAN": 4.47, "PBEsol": 4.62, "RPBE": 4.27, "optB86b-vdW": 4.38}]}, {"quantity": "the binding energy of the lowest pair of the guest and a vacancy, positive where they attract, in eV", "methods_and_checks": [{"for": ["TiB₂ (Ti site)", "ZrB₂ (Zr site)", "NbB₂ (Nb site)", "MoP (Mo site)", "HfB₂ (Hf site)"], "about": "Calculated in the DFT code at 0 K, at r²SCAN's structures, which began from a learned potential's search. The other methods are single points. In compounds, activation energies were on average 51% off the measured ones, and 9 of 10 were too high. That misses our mark for the values."}, {"for": ["RuO₂ (Ru site)"], "about": "The other methods are single points. In compounds, activation energies were on average 51% off the measured ones, and 9 of 10 were too high. That misses our mark for the values."}], "members": [{"member": "TiB₂ (Ti site)", "note": "Its own record lists a doubt.", "r²SCAN": 0.87, "PBEsol": 0.9, "RPBE": 0.85, "optB86b-vdW": 0.87}, {"member": "ZrB₂ (Zr site)", "note": "Its own record lists a doubt.", "r²SCAN": 0.56, "PBEsol": 0.76, "RPBE": 0.65, "optB86b-vdW": 0.74}, {"member": "NbB₂ (Nb site)", "note": "A host atom's hop limits the path, and atoms can take wrong sites well under its top. Cycles with two host atoms on wrong sites weren't tried, so the barrier is an upper bound. Its own record lists a doubt.", "r²SCAN": 0.21, "PBEsol": 0.2, "RPBE": 0.2, "optB86b-vdW": 0.19}, {"member": "MoP (Mo site)", "r²SCAN": 0.32, "PBEsol": 0.31, "RPBE": 0.3, "optB86b-vdW": 0.3}, {"member": "RuO₂ (Ru site)"}, {"member": "HfB₂ (Hf site)", "note": "Its own record lists a doubt.", "r²SCAN": 0.52, "PBEsol": 0.68, "RPBE": 0.55, "optB86b-vdW": 0.66}]}]}